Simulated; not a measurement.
{"series": "Ga on Si in 3C-SiC", "what_changes": "the dopant's concentration, and with it the shape of its ordered array", "about": "These values are gathered from the members' own records, and the series may have further members that aren't given here. A pair of members is compared in the methods that have both. The methods disagree on it if two put it in opposite orders, each by more than any stated margin, and it's otherwise too close to tell if one is within that margin. Signs are counted likewise. A percentage is null where the mean size is within the margin. Agreement between methods doesn't show that they're right.", "quantities": [{"quantity": "free electrons for each dopant, with holes negative", "methods_and_checks": ["Plane-wave PAW calculations in VASP 6.6.1 (our patched build) of ordered supercells with the undoped lattice, on r²SCAN's structures (with rVV10 in a layered host), with no spin–orbit coupling. Our own script unfolds their bands onto the host's."], "members": [{"member": "0.926% of the Si sites (4.5×10²⁰ cm⁻³)", "note": "In LAK it mixes so much with the band that its mass is rough.", "r²SCAN": -1.0, "TASK": -1.0, "LAK": -1.0}, {"member": "1.56% of the Si sites (7.6×10²⁰ cm⁻³)", "note": "In HSE06 its carriers are neither clearly free nor clearly bound. In HSE06 a band edge isn't well defined.", "r²SCAN": -1.0, "TASK": -1.0, "LAK": -1.0}, {"member": "3.12% of the Si sites (1.5×10²¹ cm⁻³)", "HSE06": -1.0, "r²SCAN": -1.0, "TASK": -1.0, "LAK": -1.0}, {"member": "3.7% of the Si sites (1.8×10²¹ cm⁻³)", "note": "In HSE06, r²SCAN, TASK and LAK its effect on the Fermi level is uncertain.", "HSE06": -1.0, "r²SCAN": -1.0, "TASK": -1.0, "LAK": -1.0}, {"member": "6.25% of the Si sites (3.0×10²¹ cm⁻³)", "note": "In LAK it mixes so much with the band that its mass is rough.", "HSE06": -1.0, "r²SCAN": -1.0, "TASK": -1.0, "LAK": -1.0}], "agreement": {"margin": 0.15, "all methods": {"on_each_member's_sign": {"agree": 5, "disagree": 0}, "on_each_pair's_order": {"agree": 0, "disagree": 0, "too_close_to_tell": 10}}, "TASK against r²SCAN": {"on_each_member's_sign": {"agree": 5, "disagree": 0}, "on_each_pair's_order": {"agree": 0, "disagree": 0, "too_close_to_tell": 10}, "mean_difference": 0.0, "mean_absolute_difference_as_percent_of_the_mean_size": 0.0, "mean_absolute_difference_in_changes_between_members_as_percent_of_their_mean_size": null}, "LAK against r²SCAN": {"on_each_member's_sign": {"agree": 5, "disagree": 0}, "on_each_pair's_order": {"agree": 0, "disagree": 0, "too_close_to_tell": 10}, "mean_difference": 0.0, "mean_absolute_difference_as_percent_of_the_mean_size": 0.0, "mean_absolute_difference_in_changes_between_members_as_percent_of_their_mean_size": null}, "HSE06 against r²SCAN": {"on_each_member's_sign": {"agree": 3, "disagree": 0}, "on_each_pair's_order": {"agree": 0, "disagree": 0, "too_close_to_tell": 3}, "mean_difference": 0.0, "mean_absolute_difference_as_percent_of_the_mean_size": 0.0, "mean_absolute_difference_in_changes_between_members_as_percent_of_their_mean_size": null}}}, {"quantity": "the change in the gap between the host's band edges, at the undoped lattice, in eV", "methods_and_checks": ["Plane-wave PAW calculations in VASP 6.6.1 (our patched build) of ordered supercells with the undoped lattice, on r²SCAN's structures (with rVV10 in a layered host), with no spin–orbit coupling. Our own script unfolds their bands onto the host's. None of these functionals has the carriers' dynamical screening, which narrows a real doped crystal's gap, and only the hybrid has part of their exchange. The gap's narrowing by carriers missed our check: for Si in β-Ga₂O₃ and Zn in GaAs, HSE06 gave only about 12% of that inferred from measurements, and the meta-GGAs about 5%. For 11 isovalent dopants in tetrahedral hosts and In₂O₃, HSE06's change of gap, with the lattice free, always had the measured sign, and a median error of 0.02 eV, or 18% (15 to 34% in the meta-GGAs). It missed our check on the differences between one host's dopants. The array's shape matters. For 147 dopants in two shapes of cell, scaled to one concentration, r²SCAN's change of gap differed by a median of 0.012 eV (28% of it), and for one in ten by over 0.04 eV, or more than its own size. The edges are the host's own, at Γ and at X, and each is the mean of any states that the dopant splits, at one k-point of the cell. Its own states, a split-off one or another valley may lie further into the gap."], "members": [{"member": "0.926% of the Si sites (4.5×10²⁰ cm⁻³)", "note": "In LAK it mixes so much with the band that its mass is rough.", "r²SCAN": -0.038, "TASK": -0.038, "LAK": -0.047}, {"member": "1.56% of the Si sites (7.6×10²⁰ cm⁻³)", "note": "In HSE06 its carriers are neither clearly free nor clearly bound. In HSE06 a band edge isn't well defined.", "r²SCAN": -0.052, "TASK": -0.051, "LAK": -0.064}, {"member": "3.12% of the Si sites (1.5×10²¹ cm⁻³)", "HSE06": -0.066, "r²SCAN": -0.025, "TASK": -0.022, "LAK": -0.041}, {"member": "3.7% of the Si sites (1.8×10²¹ cm⁻³)", "note": "In HSE06, r²SCAN, TASK and LAK its effect on the Fermi level is uncertain.", "HSE06": -0.152, "r²SCAN": -0.082, "TASK": -0.081, "LAK": -0.102}, {"member": "6.25% of the Si sites (3.0×10²¹ cm⁻³)", "note": "In LAK it mixes so much with the band that its mass is rough.", "HSE06": -0.09, "r²SCAN": 0.011, "TASK": 0.015, "LAK": -0.018}], "agreement": {"margin": 0.01, "all methods": {"on_each_member's_sign": {"agree": 4, "disagree": 1}, "on_each_pair's_order": {"agree": 8, "disagree": 1, "too_close_to_tell": 1}}, "TASK against r²SCAN": {"on_each_member's_sign": {"agree": 5, "disagree": 0}, "on_each_pair's_order": {"agree": 10, "disagree": 0}, "mean_difference": 0.0018, "mean_absolute_difference_as_percent_of_the_mean_size": 4.3, "mean_absolute_difference_in_changes_between_members_as_percent_of_their_mean_size": 4.7}, "LAK against r²SCAN": {"on_each_member's_sign": {"agree": 4, "disagree": 1}, "on_each_pair's_order": {"agree": 9, "disagree": 0, "too_close_to_tell": 1}, "mean_difference": -0.0172, "mean_absolute_difference_as_percent_of_the_mean_size": 41.3, "mean_absolute_difference_in_changes_between_members_as_percent_of_their_mean_size": 22.5}, "HSE06 against r²SCAN": {"on_each_member's_sign": {"agree": 2, "disagree": 1}, "on_each_pair's_order": {"agree": 2, "disagree": 1}, "mean_difference": -0.0707, "mean_absolute_difference_as_percent_of_the_mean_size": 179.7, "mean_absolute_difference_in_changes_between_members_as_percent_of_their_mean_size": 64.5}}}, {"quantity": "the change in the gap once the lattice is free, in eV", "methods_and_checks": ["Plane-wave PAW calculations in VASP 6.6.1 (our patched build) of ordered supercells with the undoped lattice, on r²SCAN's structures (with rVV10 in a layered host), with no spin–orbit coupling. Our own script unfolds their bands onto the host's. None of these functionals has the carriers' dynamical screening, which narrows a real doped crystal's gap, and only the hybrid has part of their exchange. The gap's narrowing by carriers missed our check: for Si in β-Ga₂O₃ and Zn in GaAs, HSE06 gave only about 12% of that inferred from measurements, and the meta-GGAs about 5%. For 11 isovalent dopants in tetrahedral hosts and In₂O₃, HSE06's change of gap, with the lattice free, always had the measured sign, and a median error of 0.02 eV, or 18% (15 to 34% in the meta-GGAs). It missed our check on the differences between one host's dopants. The array's shape matters. For 147 dopants in two shapes of cell, scaled to one concentration, r²SCAN's change of gap differed by a median of 0.012 eV (28% of it), and for one in ten by over 0.04 eV, or more than its own size. The edges are the host's own, at Γ and at X, and each is the mean of any states that the dopant splits, at one k-point of the cell. Its own states, a split-off one or another valley may lie further into the gap. To that is added the undoped host's change of gap, in r²SCAN, under the strain that would free the doped cell."], "members": [{"member": "0.926% of the Si sites (4.5×10²⁰ cm⁻³)", "note": "In LAK it mixes so much with the band that its mass is rough.", "r²SCAN": -0.037, "TASK": -0.037, "LAK": -0.046}, {"member": "1.56% of the Si sites (7.6×10²⁰ cm⁻³)", "note": "In HSE06 its carriers are neither clearly free nor clearly bound. In HSE06 a band edge isn't well defined.", "r²SCAN": -0.05, "TASK": -0.049, "LAK": -0.062}, {"member": "3.12% of the Si sites (1.5×10²¹ cm⁻³)", "HSE06": -0.062, "r²SCAN": -0.02, "TASK": -0.018, "LAK": -0.037}, {"member": "3.7% of the Si sites (1.8×10²¹ cm⁻³)", "note": "In HSE06, r²SCAN, TASK and LAK its effect on the Fermi level is uncertain.", "HSE06": -0.147, "r²SCAN": -0.077, "TASK": -0.076, "LAK": -0.097}, {"member": "6.25% of the Si sites (3.0×10²¹ cm⁻³)", "note": "In LAK it mixes so much with the band that its mass is rough.", "HSE06": -0.081, "r²SCAN": 0.019, "TASK": 0.023, "LAK": -0.01}], "agreement": {"margin": 0.01, "all methods": {"on_each_member's_sign": {"agree": 4, "disagree": 1}, "on_each_pair's_order": {"agree": 8, "disagree": 1, "too_close_to_tell": 1}}, "TASK against r²SCAN": {"on_each_member's_sign": {"agree": 5, "disagree": 0}, "on_each_pair's_order": {"agree": 10, "disagree": 0}, "mean_difference": 0.0016, "mean_absolute_difference_as_percent_of_the_mean_size": 3.9, "mean_absolute_difference_in_changes_between_members_as_percent_of_their_mean_size": 4.1}, "LAK against r²SCAN": {"on_each_member's_sign": {"agree": 4, "disagree": 0, "too_close_to_tell": 1}, "on_each_pair's_order": {"agree": 9, "disagree": 0, "too_close_to_tell": 1}, "mean_difference": -0.0174, "mean_absolute_difference_as_percent_of_the_mean_size": 42.9, "mean_absolute_difference_in_changes_between_members_as_percent_of_their_mean_size": 21.6}, "HSE06 against r²SCAN": {"on_each_member's_sign": {"agree": 2, "disagree": 1}, "on_each_pair's_order": {"agree": 2, "disagree": 1}, "mean_difference": -0.0707, "mean_absolute_difference_as_percent_of_the_mean_size": 182.8, "mean_absolute_difference_in_changes_between_members_as_percent_of_their_mean_size": 60.4}}}, {"quantity": "the Fermi level's depth into the valence band, in eV", "methods_and_checks": ["Plane-wave PAW calculations in VASP 6.6.1 (our patched build) of ordered supercells with the undoped lattice, on r²SCAN's structures (with rVV10 in a layered host), with no spin–orbit coupling. Our own script unfolds their bands onto the host's. The rise of the absorption edge, or of the Fermi level over the valence edge, missed our check: for 10 donors in oxides and GaN, HSE06's was always above the measured one, by a median of 0.24 eV, or 82%, and the meta-GGAs' by 0.23 to 0.29 eV. It had the right order in 39 of the 41 pairs of one lab's samples that differ by over 0.05 eV. Between two shapes of cell, for 120 donors and acceptors in r²SCAN, the dopant's effect on the Fermi level differed by a median of 0.006 eV (2% of its depth), and for one in ten by over 0.04 eV (9%). Its effect on the mass differed by under 4% of the mass for nine in ten."], "members": [{"member": "0.926% of the Si sites (4.5×10²⁰ cm⁻³)", "note": "In LAK it mixes so much with the band that its mass is rough.", "r²SCAN": 0.053, "TASK": 0.055, "LAK": 0.053}, {"member": "1.56% of the Si sites (7.6×10²⁰ cm⁻³)", "note": "In HSE06 its carriers are neither clearly free nor clearly bound. In HSE06 a band edge isn't well defined.", "r²SCAN": 0.091, "TASK": 0.095, "LAK": 0.091}, {"member": "3.12% of the Si sites (1.5×10²¹ cm⁻³)", "HSE06": 0.146, "r²SCAN": 0.136, "TASK": 0.142, "LAK": 0.136}, {"member": "3.7% of the Si sites (1.8×10²¹ cm⁻³)", "note": "In HSE06, r²SCAN, TASK and LAK its effect on the Fermi level is uncertain.", "HSE06": 0.225, "r²SCAN": 0.192, "TASK": 0.2, "LAK": 0.194}, {"member": "6.25% of the Si sites (3.0×10²¹ cm⁻³)", "note": "In LAK it mixes so much with the band that its mass is rough.", "HSE06": 0.232, "r²SCAN": 0.207, "TASK": 0.217, "LAK": 0.208}], "agreement": {"margin": 0.03, "all methods": {"on_each_member's_sign": {"agree": 5, "disagree": 0}, "on_each_pair's_order": {"agree": 9, "disagree": 0, "too_close_to_tell": 1}}, "TASK against r²SCAN": {"on_each_member's_sign": {"agree": 5, "disagree": 0}, "on_each_pair's_order": {"agree": 9, "disagree": 0, "too_close_to_tell": 1}, "mean_difference": 0.006, "mean_absolute_difference_as_percent_of_the_mean_size": 4.4, "mean_absolute_difference_in_changes_between_members_as_percent_of_their_mean_size": 4.9}, "LAK against r²SCAN": {"on_each_member's_sign": {"agree": 5, "disagree": 0}, "on_each_pair's_order": {"agree": 9, "disagree": 0, "too_close_to_tell": 1}, "mean_difference": 0.0006, "mean_absolute_difference_as_percent_of_the_mean_size": 0.4, "mean_absolute_difference_in_changes_between_members_as_percent_of_their_mean_size": 1.2}, "HSE06 against r²SCAN": {"on_each_member's_sign": {"agree": 3, "disagree": 0}, "on_each_pair's_order": {"agree": 2, "disagree": 0, "too_close_to_tell": 1}, "mean_difference": 0.0227, "mean_absolute_difference_as_percent_of_the_mean_size": 12.7, "mean_absolute_difference_in_changes_between_members_as_percent_of_their_mean_size": 32.4}}}, {"quantity": "the holes' optical mass, in free electron masses", "methods_and_checks": ["Plane-wave PAW calculations in VASP 6.6.1 (our patched build) of ordered supercells with the undoped lattice, on r²SCAN's structures (with rVV10 in a layered host), with no spin–orbit coupling. Our own script unfolds their bands onto the host's. The masses missed our check against measured plasma energies: for 10 pairs of host and dopant, HSE06's median error was 32%, and the meta-GGAs' 19 to 34%. In HSE06, Mo in In₂O₃ got no mass, and counts as a miss. P in Ge was within 1%, Sn in In₂O₃ about 10% too light, C in GaAs 45% too heavy, and Nb in SrTiO₃ 65% too light. Two labs' masses for Al in ZnO themselves differ by a factor of 1.8. Between two shapes of cell, for 120 donors and acceptors in r²SCAN, the dopant's effect on the Fermi level differed by a median of 0.006 eV (2% of its depth), and for one in ten by over 0.04 eV (9%). Its effect on the mass differed by under 4% of the mass for nine in ten."], "members": [{"member": "0.926% of the Si sites (4.5×10²⁰ cm⁻³)", "note": "In LAK it mixes so much with the band that its mass is rough.", "r²SCAN": 0.738, "TASK": 0.698, "LAK": 0.757}, {"member": "1.56% of the Si sites (7.6×10²⁰ cm⁻³)", "note": "In HSE06 its carriers are neither clearly free nor clearly bound. In HSE06 a band edge isn't well defined.", "r²SCAN": 0.767, "TASK": 0.723, "LAK": 0.791}, {"member": "3.12% of the Si sites (1.5×10²¹ cm⁻³)", "HSE06": 0.699, "r²SCAN": 0.735, "TASK": 0.698, "LAK": 0.74}, {"member": "3.7% of the Si sites (1.8×10²¹ cm⁻³)", "note": "In HSE06, r²SCAN, TASK and LAK its effect on the Fermi level is uncertain.", "HSE06": 0.725, "r²SCAN": 0.767, "TASK": 0.727, "LAK": 0.782}, {"member": "6.25% of the Si sites (3.0×10²¹ cm⁻³)", "note": "In LAK it mixes so much with the band that its mass is rough.", "HSE06": 0.704, "r²SCAN": 0.757, "TASK": 0.718, "LAK": 0.763}], "agreement": {"margin": 0.06, "all methods": {"on_each_member's_sign": {"agree": 5, "disagree": 0}, "on_each_pair's_order": {"agree": 0, "disagree": 0, "too_close_to_tell": 10}}, "TASK against r²SCAN": {"on_each_member's_sign": {"agree": 5, "disagree": 0}, "on_each_pair's_order": {"agree": 0, "disagree": 0, "too_close_to_tell": 10}, "mean_difference": -0.04, "mean_absolute_difference_as_percent_of_the_mean_size": 5.3, "mean_absolute_difference_in_changes_between_members_as_percent_of_their_mean_size": null}, "LAK against r²SCAN": {"on_each_member's_sign": {"agree": 5, "disagree": 0}, "on_each_pair's_order": {"agree": 0, "disagree": 0, "too_close_to_tell": 10}, "mean_difference": 0.0138, "mean_absolute_difference_as_percent_of_the_mean_size": 1.8, "mean_absolute_difference_in_changes_between_members_as_percent_of_their_mean_size": null}, "HSE06 against r²SCAN": {"on_each_member's_sign": {"agree": 3, "disagree": 0}, "on_each_pair's_order": {"agree": 0, "disagree": 0, "too_close_to_tell": 3}, "mean_difference": -0.0437, "mean_absolute_difference_as_percent_of_the_mean_size": 5.8, "mean_absolute_difference_in_changes_between_members_as_percent_of_their_mean_size": null}}}, {"quantity": "the holes' optical mass over that of the undoped host's rigid bands with as many, less one, in %", "methods_and_checks": ["Plane-wave PAW calculations in VASP 6.6.1 (our patched build) of ordered supercells with the undoped lattice, on r²SCAN's structures (with rVV10 in a layered host), with no spin–orbit coupling. Our own script unfolds their bands onto the host's. Between two shapes of cell, for 120 donors and acceptors in r²SCAN, the dopant's effect on the Fermi level differed by a median of 0.006 eV (2% of its depth), and for one in ten by over 0.04 eV (9%). Its effect on the mass differed by under 4% of the mass for nine in ten."], "members": [{"member": "0.926% of the Si sites (4.5×10²⁰ cm⁻³)", "note": "In LAK it mixes so much with the band that its mass is rough.", "r²SCAN": 10.0, "TASK": 10.0, "LAK": 13.0}, {"member": "1.56% of the Si sites (7.6×10²⁰ cm⁻³)", "note": "In HSE06 its carriers are neither clearly free nor clearly bound. In HSE06 a band edge isn't well defined.", "r²SCAN": 13.0, "TASK": 13.0, "LAK": 16.0}, {"member": "3.12% of the Si sites (1.5×10²¹ cm⁻³)", "HSE06": 3.0, "r²SCAN": 5.0, "TASK": 4.0, "LAK": 5.0}, {"member": "3.7% of the Si sites (1.8×10²¹ cm⁻³)", "note": "In HSE06, r²SCAN, TASK and LAK its effect on the Fermi level is uncertain.", "HSE06": 6.0, "r²SCAN": 8.0, "TASK": 8.0, "LAK": 11.0}, {"member": "6.25% of the Si sites (3.0×10²¹ cm⁻³)", "note": "In LAK it mixes so much with the band that its mass is rough.", "HSE06": 0.0, "r²SCAN": 4.0, "TASK": 4.0, "LAK": 5.0}], "agreement": {"margin": 8.0, "all methods": {"on_each_member's_sign": {"agree": 2, "disagree": 0, "too_close_to_tell": 3}, "on_each_pair's_order": {"agree": 1, "disagree": 0, "too_close_to_tell": 9}}, "TASK against r²SCAN": {"on_each_member's_sign": {"agree": 2, "disagree": 0, "too_close_to_tell": 3}, "on_each_pair's_order": {"agree": 1, "disagree": 0, "too_close_to_tell": 9}, "mean_difference": -0.2, "mean_absolute_difference_as_percent_of_the_mean_size": null, "mean_absolute_difference_in_changes_between_members_as_percent_of_their_mean_size": null}, "LAK against r²SCAN": {"on_each_member's_sign": {"agree": 2, "disagree": 0, "too_close_to_tell": 3}, "on_each_pair's_order": {"agree": 1, "disagree": 0, "too_close_to_tell": 9}, "mean_difference": 2.0, "mean_absolute_difference_as_percent_of_the_mean_size": null, "mean_absolute_difference_in_changes_between_members_as_percent_of_their_mean_size": null}, "HSE06 against r²SCAN": {"on_each_member's_sign": {"agree": 0, "disagree": 0, "too_close_to_tell": 3}, "on_each_pair's_order": {"agree": 0, "disagree": 0, "too_close_to_tell": 3}, "mean_difference": -2.67, "mean_absolute_difference_as_percent_of_the_mean_size": null, "mean_absolute_difference_in_changes_between_members_as_percent_of_their_mean_size": null}}}, {"quantity": "the lattice's mean linear strain over the dopants' density, in Å³", "methods_and_checks": ["r²SCAN in VASP 6.6.1 (our patched build): the stress of an ordered supercell, relaxed at the undoped lattice, over the host's stiffness. Against measured lattices, for 17 dopants in Si, Ge, diamond, GaAs, GaSb and two oxides, the median error in the strain over the dopants' density was 0.25 Å³, or 9%, with every sign right, which passed our check. In those oxides, Nb's in SrTiO₃ was 1% too large, and Sn's in In₂O₃ 37% too small. It has no layered host."], "members": [{"member": "0.926% of the Si sites (4.5×10²⁰ cm⁻³)", "note": "In LAK it mixes so much with the band that its mass is rough.", "r²SCAN": 1.43}, {"member": "1.56% of the Si sites (7.6×10²⁰ cm⁻³)", "note": "In HSE06 its carriers are neither clearly free nor clearly bound. In HSE06 a band edge isn't well defined.", "r²SCAN": 1.42}, {"member": "3.12% of the Si sites (1.5×10²¹ cm⁻³)", "r²SCAN": 1.42}, {"member": "3.7% of the Si sites (1.8×10²¹ cm⁻³)", "note": "In HSE06, r²SCAN, TASK and LAK its effect on the Fermi level is uncertain.", "r²SCAN": 1.41}, {"member": "6.25% of the Si sites (3.0×10²¹ cm⁻³)", "note": "In LAK it mixes so much with the band that its mass is rough.", "r²SCAN": 1.39}]}]}